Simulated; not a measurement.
{"formula": "LiSrAl3N4", "space_group": "P-1", "property": "relaxed structure and ground state", "method": {"name": "BLYP", "program": "dft", "in_general": "The crystal is relaxed with density functional theory in a plane-wave PAW code, using BLYP, a GGA functional, with spin. DFT starts from a learned potential's guess (PET-MAD or PET-OMat) where that lies near the starting structure, and from the starting structure too where the guess goes far. A few collinear magnetic orders are tried wherever a moment survives, and the relaxation keeps the starting symmetry unless such an order lowers it. All this is at 0 K, for perfectly ordered crystals, without zero-point energy, spin–orbit coupling, a Hubbard U or long-range dispersion forces."}, "structure": {"cell": {"a": 5.926, "b": 7.581, "c": 10.049, "alpha": 83.84, "beta": 76.92, "gamma": 79.66}, "sites": [["Li", "2i", 0.03, 0.1705, 0.3902], ["Li", "2i", 0.2859, 0.3209, 0.8558], ["Sr", "2i", 0.4728, 0.1168, 0.1289], ["Sr", "2i", 0.4934, 0.3659, 0.3734], ["Al", "2i", 0.0306, 0.9393, 0.1242], ["Al", "2i", 0.0539, 0.4546, 0.6231], ["Al", "2i", 0.0662, 0.7034, 0.8662], ["Al", "2i", 0.3233, 0.0562, 0.6008], ["Al", "2i", 0.3245, 0.5603, 0.1019], ["Al", "2i", 0.3316, 0.7901, 0.3527], ["N", "2i", 0.1111, 0.4198, 0.2189], ["N", "2i", 0.1235, 0.1456, 0.9968], ["N", "2i", 0.1504, 0.6315, 0.4708], ["N", "2i", 0.1604, 0.9102, 0.7389], ["N", "2i", 0.2984, 0.7909, 0.1686], ["N", "2i", 0.331, 0.2946, 0.6431], ["N", "2i", 0.3362, 0.0207, 0.413], ["N", "2i", 0.35, 0.569, 0.9078]], "relaxed_in": "BLYP", "starting_structure": "a calculated one from the Materials Project", "before_relaxation": {"space_group": "P-1", "cell": {"a": 5.885, "b": 7.531, "c": 9.998, "alpha": 83.58, "beta": 76.82, "gamma": 79.55}, "sites": [["Li", "2i", 0.0327, 0.1745, 0.3875], ["Li", "2i", 0.2906, 0.3201, 0.8559], ["Sr", "2i", 0.4762, 0.1165, 0.1283], ["Sr", "2i", 0.4975, 0.3653, 0.3737], ["Al", "2i", 0.0309, 0.9382, 0.1246], ["Al", "2i", 0.052, 0.4543, 0.6234], ["Al", "2i", 0.0642, 0.7037, 0.867], ["Al", "2i", 0.3211, 0.0572, 0.6], ["Al", "2i", 0.3244, 0.559, 0.1023], ["Al", "2i", 0.3319, 0.7915, 0.3521], ["N", "2i", 0.1137, 0.4163, 0.2202], ["N", "2i", 0.1263, 0.1449, 0.9961], ["N", "2i", 0.1512, 0.6319, 0.4711], ["N", "2i", 0.1591, 0.9097, 0.7389], ["N", "2i", 0.302, 0.7906, 0.1673], ["N", "2i", 0.3308, 0.2953, 0.644], ["N", "2i", 0.338, 0.0226, 0.4116], ["N", "2i", 0.3492, 0.5691, 0.9077]]}}, "values": {"volume_Å3_per_atom": 11.99, "density_g_per_cm3": 3.56, "formation_energy_eV_per_atom": -1.267, "band_gap_eV": 3.12, "least_direct_gap_eV": 3.22, "magnetic_order": "none"}, "notes_on_the_results": {"notes": ["Relaxed LiSrAl₃N₄: space group P-1, 36 atoms in the primitive cell, 11.99 Å³ per atom, 3.56 g/cm³", "Neighbours: Li1 and Li2 have 4 N (3 at 2.01 to 2.13 and 1 at 2.42 to 2.45 Å) [LiN₄, with angles of 87 to 122°]. Sr1 and Sr2 have 8 N at 2.67 to 3.05 Å [SrN₈ cube]. Al1 and Al4 have 4 N at 1.88 to 1.99 Å and 2 Al at 2.65 to 2.68 Å [AlN₄, with angles of 93 to 119°]. Al2, Al3, Al5 and Al6 have 4 N at 1.89 to 2.00 Å and 1 Al at 2.67 to 2.68 Å [AlN₄ tetrahedron, angles 93 to 119°]. N1 and N5 have 3 Al at 1.89 to 1.92 Å, 1 Li at 2.42 to 2.45 Å and 2 Sr at 2.80 to 3.05 Å. N2, N3, N4, N6, N7 and N8 have 3 Al at 1.88 to 2.00 Å, 1 Li at 2.01 to 2.13 Å and 2 Sr at 2.67 to 2.96 Å. The shortest Li–Al distance is 2.76 Å, Sr–Al 3.13 Å, Sr–Sr 3.22 Å, Li–Li 3.23 Å and Li–Sr 3.27 Å.", "Formation energy: −1.267 eV per atom, from bcc Li (space group Im-3m), fcc Sr (space group Fm-3m), fcc Al (space group Fm-3m) and N₂ molecules.", "Magnetism: no moments survive from a start with parallel spins.", "Band gap (BLYP): 3.12 eV, indirect, from a point near k = (0.12, 0.33, 0.5) to the zone-boundary point k = (0.5, 0.5, 0.5). The least direct gap is 3.22 eV, at a point near k = (0.21, 0.39, 0.55). Here k is in the reciprocal axes of the conventional cell."]}, "run_times": {"this_calculation": ["The learned potential PET-MAD, first guess at the structure, which DFT may not use (36 atoms): 16 s on 4 vCPUs (AMD EPYC).", "BLYP single point, 2 runs (36 atoms): 7 s (24 k-points, spin-polarised) and 11 s (100 k-points) on 16 vCPUs (AMD EPYC).", "BLYP relaxation (36 atoms, 24 k-points, 7 steps): 17 s on 16 vCPUs (AMD EPYC).", "BLYP single point with band energies, 3 runs (36 atoms, 24 k-points): from 5 s (bands at 15 k-points) to 14 s (bands at 38 k-points) on 16 vCPUs, summing to 31 s.", "Together these used 19 vCPU-minutes."]}}